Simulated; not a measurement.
{"formula": "InSb2Se4Br", "space_group": "C2/m", "property": "the gap and the moments in a hybrid functional", "method": {"name": "a hybrid functional, starting from the crystal as relaxed in r²SCAN+rVV10", "program": "dft", "settings": {"hybrid": "r2SCAN0"}, "run_in": "r²SCAN0", "as_run": ["The DFT code calculated the crystal as relaxed in r²SCAN+rVV10, with no atom moved, in r²SCAN0, which has 25% exact exchange at every range, with the rest of exchange and correlation from r²SCAN."], "in_general": "Bands and any moments are made self-consistent in the hybrid from the ground state's magnetic order, with atoms held and without spin–orbit coupling. The less a crystal screens, the more exact exchange it needs. In our tests against 125 nonmagnetic solids' measured gaps, HSE06 was mostly nearer where PBE0 gave under 5 eV, which averaged 0.5 too wide. PBE0 was nearer above. Beyond 6.5 eV both fell short. The DFT code gives the levels and the moments, and our own scripts find the band edges among them."}, "notes": ["The DFT code calculated the crystal as relaxed in r²SCAN+rVV10, with no atom moved, in r²SCAN0, which has 25% exact exchange at every range, with the rest of exchange and correlation from r²SCAN."], "structure": {"cell": {"a": 20.929, "b": 4.005, "c": 12.056, "beta": 118.65}, "sites": [["In", "4i", 0.1636, 0, 0.4394], ["Sb", "4i", 0.2038, 0, 0.0933], ["Sb", "4i", 0.4523, 0, 0.2222], ["Se", "4i", 0.0381, 0, 0.2162], ["Se", "4i", 0.1798, 0, 0.8594], ["Se", "4i", 0.2877, 0, 0.6556], ["Se", "4i", 0.4015, 0, 0.9768], ["Br", "4i", 0.395, 0, 0.4669]], "relaxed_in": "r²SCAN+rVV10", "starting_structure": "a measured one from the Crystallography Open Database"}, "values": {"band_gap_by_r²SCAN0_in_eV": 2.34}, "notes_on_the_results": {"notes": ["Band gap (r²SCAN0): 2.34 eV, indirect, from a point near k = (0.52, 0, 0.04) to a point near k = (0.67, 0, −0.5). At their nearest, the two edges' k-points lie 0.30 Å⁻¹ apart. The least direct gap is 2.41 eV, at a point near k = (0.52, 0, 0.04). r²SCAN+rVV10's own gap is 1.27 eV, and its least direct gap is 1.36 eV. Here k is in the reciprocal axes of the conventional cell."]}, "run_times": {"this_calculation": ["r²SCAN0 single point with band energies (16 atoms, 48 k-points, bands at 6 k-points): 70 s on 32 vCPUs (Intel Xeon)."]}}